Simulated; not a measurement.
{"formula": "Sr2GeSe4", "space_group": "Ama2", "property": "point defect", "of": {"defect": "N on Se's site", "site": ["Se", "4b", 0.25, 0.0763, 0.8119]}, "method": {"name": "r²SCAN+rVV10 supercell at one k-point, searched from several starting structures in PBEsol, corrected for its size, and set against HSE06's band edges", "program": "VASP 6.6.1, with our DFT code for the band edges and the permittivity, and pydefect 0.10.1 for the correction", "known_error": "Twenty-four acceptors' levels were 0.26 eV from measured ones on average, and mostly too deep; formation energies were 0.5 eV off for Schottky and Frenkel pairs, nearly all in halides, and a like calculation of neutral oxygen vacancies was 0.8 eV off."}, "notes": ["Charges from +3 to −1 were calculated, in a supercell of 56 atoms whose images lie 12.7 Å apart. There, at one mean-value k-point, away from Γ, VASP relaxed 20 defect structures with PBEsol, and then, with r²SCAN+rVV10, the best at each charge that the defect held. A relaxation stops, often at its first step in the second functional, once it is predicted to gain under 4 meV more in the first or 8 meV in the second, and that gain is counted. One that runs out of steps may have up to 50 meV left. The size correction (after Kumagai and Oba) uses a static permittivity of 10.8 to 11.2 by axis. Of three sites it is on the one that is lowest at a charge of −1, by 0.39 and 0.68 eV in PBEsol. Its other charges were started only there, and on another site its levels may differ.", "N₂ is taken as no richer than at 1000 K and 1 bar, and all else is at 0 K.", "The remaining notes are on the crystal's structure and ground state.", "The gap in r²SCAN+rVV10 is typically 20 to 30% too narrow, by our tests."], "caution": "Some of these results are doubtful; see the notes after them.", "values": {"host_band_gap_eV": 2.7, "stable_charges": [2, 1, 0, -1], "transition_levels": [{"charges": "+2/+1", "above_valence_band_eV": 0.15, "below_conduction_band_eV": 2.55}, {"charges": "+1/0", "above_valence_band_eV": 0.32, "below_conduction_band_eV": 2.38}, {"charges": "0/-1", "above_valence_band_eV": 0.84, "below_conduction_band_eV": 1.86}], "formation_energy_with_fermi_level_at_valence_band_top_eV": {"+2": 2.85, "+1": 3.0, "0": 3.32, "-1": 4.17}, "formation_energy_with_fermi_level_in_mid_gap_eV": 2.82, "growth_for_these_energies": {"favours_the_defect": "most", "chemical_potentials_from_elements_at_0_K_eV": {"N": -1.03, "Se": -0.36}, "in_equilibrium_with": ["N₂ gas at 1000 K and 1 bar", "solid SrSe from the Materials Project", "solid Sr₂Ge₂Se₅ from the Materials Project"]}, "unpaired_electrons": {"+2": 1, "+1": 0, "0": 1, "-1": 0}, "capture_of_a_carrier": {"charge_before": 0, "captures": "electron", "zero_phonon_line_eV": 1.86, "relaxation_energy_eV": 0.57, "mean_phonon_energy_meV": 25, "huang_rhys_factor": 22.5, "classical_barrier_to_nonradiative_capture_eV": 0.74, "emission_peak_if_radiative_eV": 1.29, "emission_width_at_300_K_eV": 0.42}}, "structure": {"cell": {"a": 10.277, "b": 10.537, "c": 7.426}, "sites": [["Sr", "4a", 0, 0, 0], ["Sr", "4b", 0.25, 0.1921, 0.4456], ["Ge", "4b", 0.25, 0.2749, 0.9635], ["Se", "4b", 0.25, 0.0763, 0.8119], ["Se", "4b", 0.25, 0.4312, 0.7342], ["Se", "8c", 0.0605, 0.2828, 0.1435]], "relaxed_in": "r²SCAN+rVV10", "starting_structure": "a measured one from the Crystallography Open Database"}, "ground_state": {"method": "r²SCAN+rVV10", "program": "our DFT code", "energy_above_hull_meV_per_atom": 0, "magnetic_order": "none"}, "notes_on_the_results": {"notes": ["Aligned by the mean electrostatic potential, HSE06's valence-band top lies 0.32 eV below r²SCAN+rVV10's, and its conduction-band bottom 0.25 eV above r²SCAN+rVV10's, whose gap is 2.12 eV with the supercell's settings. Unless it is said below, a deep level stays put while those edges move, so its depth changes by that edge's shift.", "At a charge of −1, it has 1 Ge at 1.81 Å and 3 Sr at 2.49 to 2.56 Å, where Se had 1 Ge at 2.38 Å and 3 Sr at 2.98 to 3.03 Å, and lies 0.4 Å off the site. At a charge of 0, with one unpaired electron and 74% of the atoms' spin on one N, it has 1 Ge at 1.86 Å and 3 Sr at 2.64 to 2.74 Å, where Se had 1 Ge at 2.38 Å and 3 Sr at 2.98 to 3.03 Å, and lies 0.5 Å off the site. At a charge of +1, it has 1 Ge at 1.90 Å, 1 Se at 1.99 Å and 3 Sr at 2.73 to 2.84 Å, where Se had 1 Ge at 2.38 Å and 3 Sr at 2.98 to 3.03 Å, and lies 0.6 Å off the site, and one Se atom has moved 1.1 Å towards the defect's site. At a charge of +2, with one unpaired electron and 58% of the atoms' spin on one N, it has 1 Se at 1.89 Å, 1 Ge at 1.94 Å and 3 Sr at 2.94 to 3.01 Å, where Se had 1 Ge at 2.38 Å and 3 Sr at 2.98 to 3.03 Å, and lies 0.7 Å off the site, and one Se atom has moved 1.2 Å towards the defect's site.", "At a charge of 0 the defect can capture an electron from the conduction-band bottom, which frees 1.86 eV. The atoms then move, by 3.7 amu^½ Å in mass-weighted distance, and give 0.57 eV to phonons, so the emission peaks at 1.29 eV. Of that relaxation, 0.13 eV is the correction for the cell's size, mostly for the ions' polarisation beyond it. The motion and its forces are only those within the cell. By the forces that set off that motion, the phonons' mean energy is 25 meV, and so the Huang–Rhys factor is 22. That makes the band 0.28 eV wide at half its height in the cold, and 0.42 eV at 300 K. The two states' parabolas cross 0.74 eV up, which is the classical barrier to capture without light. Any error in HSE06's gap passes into these energies. Stiff modes rule the phonons' mean energy, so the Huang–Rhys factor is a lower bound. In our tests in GaN, this method's emission peaks were 0.15 to 0.9 eV too low.", "That near the valence-band top, and at so high a charge, (+2/+1) may not lie in the gap at all, given the error of the correction for the cell's size.", "With the Fermi level at the valence-band top, the formation energy is 3.90 eV at a charge of +3. By these runs that charge is never stable, and in a larger cell the defect may not keep it.", "The level (+2/+1) lies inside r²SCAN's own valence band, and would leave the gap if it moved with that edge to HSE06's. The charge +1 is stable by only 0.09 eV, which is within this method's error, so it may not be stable at all. Only the nearest neighbours are listed, so longer bonds may be left out. HSE06 often makes so wide a gap too narrow, by a few tenths of an eV or, in the widest, by over 2 eV, so levels may lie further from one edge or both than is given, and one just inside the true gap may be missed. The edges' error also passes into the formation energies of charged states, and of those with a shallow or localised carrier."]}, "run_times": {"this_property": ["Our DFT code, r²SCAN single point, 2 runs (14 atoms): 21 s (32 k-points) and 46 s (96 k-points) on 4 vCPUs (Intel Xeon Platinum 8488C).", "Our DFT code, r²SCAN single point with band energies (14 atoms, 32 k-points, bands at 54 k-points): 19 s on 16 vCPUs (AMD EPYC).", "Our DFT code, r²SCAN single point with band energies, 2 runs (14 atoms): 19 s (32 k-points, bands at 8 k-points) and 31 s (63 k-points, bands at 4 k-points) on 4 vCPUs (AMD EPYC).", "Our DFT code, HSE06 single point with band energies (14 atoms, 32 k-points, bands at 1 k-point): 2.8 min on 16 vCPUs (AMD EPYC).", "Our DFT code, r²SCAN DFPT Γ-point phonons, permittivity and Born charges with their ground state (14 atoms, 48 k-points, further k-points of its own for the field's response): 1.7 min on 16 vCPUs (AMD EPYC).", "pydefect, finite-size charge corrections, 23 runs: 2 s each on 4 vCPUs, summing to 46 s.", "Its runs, timed or not, include those on the perfect crystal, and any on an element, but not those behind its hull of competing phases."]}}